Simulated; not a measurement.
{"formula": "Sc2MnAl3", "space_group": "P6_3/mmc", "property": "electric field gradients and quadrupole couplings", "method": {"name": "r²SCAN", "program": "dft", "known_error": "In our tests on 74 crystals, none a known magnet or with a U, 83 quadrupole couplings lay typically 10% from the measured ones, but small ones can be far off, and in four salts with nearly degenerate d orbitals Fe's Mössbauer splittings were mostly 1.6 to 3 times too large."}, "notes": ["The gradients are for atoms at rest. Vzz is the tensor's principal value of largest size. A coupling is the size of eQVzz/h, for the isotope's tabulated quadrupole moment Q (Stone, IAEA, INDC(NDS)-0833, 2021).", "The gradients are those of the magnetic state, whose order, uneven filling of the orbitals or slight distortion can give a site a gradient or an asymmetry that the structure's symmetry forbids. Where it makes a site's atoms differ, the largest is given. An NQR line leaves out the hyperfine field of that order, which would split it.", "The remaining notes are on the crystal's structure and ground state.", "r²SCAN can give a metal moments that are too large, or that the real one lacks, and can choose the wrong order."], "caution": "Some of these results are doubtful; see the notes after them.", "values": {"sites": {"Sc": {"Vzz_1e21_V_per_m2": 0.73, "asymmetry": 0.0, "isotope": "45Sc", "quadrupole_coupling_size_MHz": 3.89, "highest_NQR_line_MHz": 0.833}, "Mn": {"Vzz_1e21_V_per_m2": 0.8, "asymmetry": 0.0, "isotope": "55Mn", "quadrupole_coupling_size_MHz": 6.35, "highest_NQR_line_MHz": 1.9}, "Al": {"Vzz_1e21_V_per_m2": -1.58, "asymmetry": 0.3, "Vzz_axis": "along c", "isotope": "27Al", "quadrupole_coupling_size_MHz": 5.59, "highest_NQR_line_MHz": 1.65}}}, "structure": {"cell": {"a": 5.385, "c": 8.474}, "sites": [["Sc", "4f", "1/3", "2/3", 0.0581], ["Mn", "2a", 0, 0, 0], ["Al", "6h", 0.8311, 0.6622, 0.25]], "relaxed_in": "r²SCAN", "starting_structure": "a calculated one from the Alexandria database"}, "ground_state": {"method": "r²SCAN", "program": "dft", "energy_above_hull_meV_per_atom": 0, "magnetic_order": "ferromagnetic"}, "notes_on_the_results": {"notes": ["By Löwdin's projections, Al's p orbital along the axis of Vzz holds 1.05 electrons, and the two across it 0.81 each on average. These counts move charge from anions to cations, so they compare only between sites with like neighbours, and to about 0.03 electron. In our tests such counts followed large changes of a gradient, but not always those of about 10%.", "At Sc and Mn, a coarser mesh of k-points may change the gradient by up to a quarter, or by 0.04 × 10²¹ V/m² where it is small."]}, "run_times": {"this_property": ["r²SCAN single point with electric field gradients, 2 runs (12 atoms, spin-polarised): 14 s (486 k-points) and 22 s (1,152 k-points) on 16 vCPUs (AMD EPYC).", "r²SCAN single point (12 atoms, 864 k-points, spin-polarised): 21 s on 16 vCPUs (AMD EPYC).", "Together these used 15 vCPU-minutes."]}}